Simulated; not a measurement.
{"formula": "NdCu4Ag", "space_group": "F-43m", "property": "orbital make-up of the electronic states", "method": {"name": "r²SCAN, with Löwdin's projections of the states", "program": "our DFT code", "known_error": "In our tests on 61 crystals, our DFT code and VASP agreed within 0.05 eV on a centre and 1 point on a share nine times in ten, but another choice of orbitals often changes a share by 10 to 60% of itself, and typically moves a centre by 0.1 eV, or by 0.3 for an early metal's d and 0.7 for a metal's p."}, "notes": ["Our DFT code projects the states on free atoms' orbitals, made orthogonal by Löwdin's method, and our own script averages over energy, so counts and shares are approximate.", "A shell's centre is the mean energy of the middle 80% of its filled states, over all its element's atoms, and its marks are the means around their 10% and 90% points. Its count includes its share of the bonds, so a formally empty shell has one too.", "Energies are from the Fermi level, and states are counted down to −12 eV, or −17 for Nd 5d. A shell may have gaps between its marks, so its centre is a mean and needn't be a level. Weight in a distant band can pull a mark far out, and the centre too.", "Densities of states are of both spins, and are converged to about 5%, except beside narrow peaks and in dips. Those at the Fermi level are averaged over about 0.1 eV, so beside a steep edge they take in its tail.", "The d shell of Nd is wide enough to take in part of the neighbours' states, so its weight in the filled states and at the Fermi level can be too high.", "The remaining notes are on the crystal's structure and ground state.", "Nd is calculated as trivalent, with its 4f electrons held in the core, so their moment and levels are left out. Its PAW file is pslibrary's, regenerated with an added f projector that was set by agreement with VASP."], "caution": "Some of these results are doubtful; see the notes after them.", "structure": {"cell": {"a": 7.184}, "sites": [["Nd", "4a", 0, 0, 0], ["Cu", "16e", 0.6231, 0.6231, 0.6231], ["Ag", "4c", 0.25, 0.25, 0.25]], "relaxed_in": "r²SCAN", "starting_structure": "a calculated one from the Materials Project"}, "values": {"filled_shells": {"Nd 5d": {"electrons_per_atom": 2.8, "centre_eV": -2.61, "lower_mark_eV": -5.6, "upper_mark_eV": -0.2}, "Cu 3d": {"electrons_per_atom": 9.7, "centre_eV": -3.01, "lower_mark_eV": -4.1, "upper_mark_eV": -2.1}, "Ag 4d": {"electrons_per_atom": 9.8, "centre_eV": -5.02, "lower_mark_eV": -5.6, "upper_mark_eV": -3.4}}, "states_at_the_fermi_level_per_eV_per_atom": 0.43, "mean_states_per_eV_per_atom_in_ranges_from_the_fermi_level": {"−1.5 to 0 eV": 0.33, "−0.3 to 0 eV": 0.66, "0 to 0.3 eV": 0.31, "0 to 1.5 eV": 0.26}, "shares_at_the_fermi_level_percent": {"Nd 5d": 32, "Cu 3d": 22, "Ag 4d": 1, "the rest": 45}, "states_at_the_fermi_level_per_eV_per_atom_of_its_element": {"Nd 5d": 0.82, "Cu 3d": 0.14, "Ag 4d": 0.024}}, "ground_state": {"method": "r²SCAN", "program": "our DFT code", "energy_above_hull_meV_per_atom": 0, "magnetic_order_without_4f_moments": "none"}, "notes_on_the_results": {"notes": ["Within 1.5 eV of the Fermi level the density of states, per eV and atom and averaged over about 0.1 eV, is highest (0.68) at −0.15 eV. It stays above half of that from −0.47 to +0.03 eV. Within 1.5 eV of the Fermi level it is lowest (0.062) at +1.10 eV.", "The rest of the states lies in shells that aren't named, such as most elements' outer s, or in no orbital, as between the atoms. At the Fermi level it is so large that the named shells are a poor description. Most metals' empty p shells aren't projected on, so their neighbours' counts and shares take in part of that weight."]}, "run_times": {"this_property": ["Our DFT code, r²SCAN single point with density of states (6 atoms, 9×9×9 k-mesh, 16×16×16 k-mesh for the density of states): 41 s on 4 vCPUs (AMD EPYC)."]}}